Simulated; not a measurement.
{"formula": "AgNbWO6", "space_group": "P-31c", "property": "Bader charges", "method": {"name": "r²SCAN, with Bader's analysis of the density", "program": "our DFT code", "known_error": "In our tests on over 100 crystals, our DFT code's and VASP's mean charges of an element differed by 0.01 e in the median, and by about 0.3 e at most, in perchlorates, where our DFT code's match a calculation with all the electrons."}, "notes": ["A Bader charge is not an oxidation state: in a salt it's usually smaller, and in an alloy it also counts how the atoms share the space.", "Our own script averages the atoms' charges, and gives any maximum of the density on a bond between two like atoms of a non-metal or metalloid to those atoms.", "The values leave out spin–orbit coupling.", "The remaining notes are on the crystal's structure and ground state.", "r²SCAN puts Cu's and Ag's filled d levels too high, so such a compound's gap is typically 0.8 to 1.5 eV too narrow, and can close.", "With spin–orbit coupling a gap in r²SCAN is usually too narrow, so it needn't be nearer the real one than the gap without."], "values": {"mean_charges_e": {"Ag": 0.84, "Nb": 2.85, "W": 3.1, "O": -1.13}, "mean_basin_volumes_Å3": {"Ag": 18.1, "Nb": 9.1, "W": 8.7, "O": 13.8}}, "structure": {"cell": {"a": 5.236, "c": 9.983}, "sites": [["Ag", "2b", 0, 0, 0], ["Nb", "2c", "1/3", "2/3", 0.25], ["W", "2d", "2/3", "1/3", 0.25], ["O", "12i", 0.0094, 0.3857, 0.6424]], "relaxed_in": "r²SCAN", "starting_structure": "a calculated one from the Alexandria database"}, "ground_state": {"method": "r²SCAN", "program": "our DFT code", "energy_above_hull_meV_per_atom": 64, "magnetic_order": "none"}, "run_times": {"this_property": ["Our DFT code, r²SCAN single point with Bader charges (18 atoms, 196 k-points): 23 s on 4 vCPUs (AMD EPYC)."]}}